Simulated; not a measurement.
{"formula": "LaCo2SbN", "space_group": "Cmcm", "property": "Bader charges", "method": {"name": "r²SCAN, with Bader's analysis of the density", "program": "our DFT code", "known_error": "In our tests on over 100 crystals, our DFT code's and VASP's mean charges of an element differed by 0.01 e in the median, and by about 0.3 e at most, in perchlorates, where our DFT code's match a calculation with all the electrons."}, "notes": ["A Bader charge is not an oxidation state: in a salt it's usually smaller, and in an alloy it also counts how the atoms share the space.", "Our own script averages the atoms' charges, and gives any maximum of the density on a bond between two like atoms of a non-metal or metalloid to those atoms.", "Electrons between the atoms, as in an electride, count as an atom's unless the density has a maximum there.", "The values leave out spin–orbit coupling.", "The remaining notes are on the crystal's structure and ground state.", "r²SCAN can give a metal moments that are too large, or that the real one lacks, and can choose the wrong order.", "r²SCAN puts the magnetic metals Cr, Fe and Co too low in energy beside many of their compounds, so this crystal's energy above the hull may be too high."], "values": {"mean_charges_e": {"La": 1.67, "Co": 0.12, "Sb": -0.44, "N": -1.48}, "mean_basin_volumes_Å3": {"La": 19.6, "Co": 13.3, "Sb": 22.8, "N": 12.5}}, "structure": {"cell": {"a": 3.9, "b": 11.737, "c": 7.108}, "sites": [["La", "4c", 0, 0.4565, 0.25], ["Co", "8f", 0, 0.1522, 0.0528], ["Sb", "4c", 0, 0.7306, 0.25], ["N", "4a", 0, 0, 0]], "relaxed_in": "r²SCAN", "starting_structure": "a calculated one, made by putting other elements into a structure from the Materials Project or the Crystallography Open Database and relaxing it with the learned potential PET-OMat"}, "ground_state": {"method": "r²SCAN", "program": "our DFT code", "energy_above_hull_meV_per_atom": 74, "magnetic_order": "antiferromagnetic"}, "run_times": {"this_property": ["Our DFT code, r²SCAN single point with Bader charges (10 atoms, 540 k-points, spin-polarised): 54 s on 16 vCPUs (AMD EPYC)."]}}